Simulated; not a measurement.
{"formula": "BaSr2F8", "space_group": "Immm", "property": "Bader charges", "method": {"name": "r²SCAN, with Bader's analysis of the density", "program": "our DFT code", "known_error": "In our tests on over 100 crystals, our DFT code's and VASP's mean charges of an element differed by 0.01 e in the median, and by about 0.3 e at most, in perchlorates, where our DFT code's match a calculation with all the electrons."}, "notes": ["Sites are numbered by element in the order of the structure's list, and are given only where an element's atoms differ by 0.05 e or more.", "A Bader charge is not an oxidation state: in a salt it's usually smaller, and in an alloy it also counts how the atoms share the space.", "Our own script averages the atoms' charges, and gives any maximum of the density on a bond between two like atoms of a non-metal or metalloid to those atoms.", "Electrons between the atoms, as in an electride, count as an atom's unless the density has a maximum there.", "The remaining notes are on the crystal's structure and ground state.", "r²SCAN can give a metal moments that are too large, or that the real one lacks, and can choose the wrong order."], "caution": "The crystal's structure or ground state is in some doubt; see the notes after the results.", "structure": {"cell": {"a": 4.137, "b": 6.097, "c": 12.874}, "sites": [["Ba", "2a", 0, 0, 0], ["Sr", "4i", 0, 0, 0.3098], ["F", "4h", 0, 0.1608, 0.5], ["F", "4j", 0.5, 0, 0.141], ["F", "8l", 0, 0.271, 0.165]], "relaxed_in": "r²SCAN", "starting_structure": "a calculated one from the Alexandria database"}, "values": {"mean_charges_e": {"Ba": 1.74, "Sr": 1.74, "F": -0.65}, "charges_of_unlike_sites_e": {"F1": -0.47, "F2": -0.6, "F3": -0.77}, "mean_basin_volumes_Å3": {"Ba": 21.9, "Sr": 15.8, "F": 13.5}}, "ground_state": {"method": "r²SCAN", "program": "our DFT code", "energy_above_hull_meV_per_atom": 65, "magnetic_order": "ferromagnetic"}, "notes_on_the_results": {"notes": ["The remaining notes are on the crystal's structure and ground state.", "A distortion to a lower symmetry strains the crystal by up to 2.2% and shifts atoms by up to 0.06 Å, which is averaged out in the structure that is given.", "The ground state's Fermi level lies about 0.1 eV below a gap of about 0.8 eV, with 1 hole between them for every 11 atoms. The crystal's carriers and moments are those of holes in its anions' p bands. A functional without exact exchange spreads such holes too far, and so can a hybrid on the same symmetric structure. A real crystal would probably trap them, on single anions or in bonds between two, and not be a magnetic metal."]}, "run_times": {"this_property": ["Our DFT code, r²SCAN single point with Bader charges (22 atoms, 256 k-points, spin-polarised): 5.9 min on 16 vCPUs (AMD EPYC)."]}}